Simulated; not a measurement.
{"title": "A matched pair for the selective deposition of Ru: Ru(dmpd)₂, with BuSH as the inhibitor, on Ru(0001) and on Si₃N₄", "precursor": "Ru(dmpd)₂ [bis(2,4-dimethylpentadienyl)ruthenium]", "inhibitor": "BuSH [butanethiol]", "co-reactant": "H₂ [hydrogen]", "series": ["Selective deposition: each precursor, after BuSH [butanethiol], on two surfaces. The first is bare Ru(0001), and the second is amorphous Si₃N₄ with 4.3 NH₂ and 4.3 NH per nm²", "Selective deposition: Ru(dmpd)₂ [bis(2,4-dimethylpentadienyl)ruthenium], after each inhibitor, on two surfaces. The first is bare Ru(0001), and the second is amorphous Si₃N₄ with 4.3 NH₂ and 4.3 NH per nm²"], "method": "Plane-wave PAW DFT, on periodic slabs. Learned potentials quenched any glass and proposed the poses and paths, and r²SCAN+rVV10 refined the lowest, so it gives the structures, bond lengths and charges. The other functionals' energies are single points on those structures, with hybrids only where the slab has a gap. A lower pose or path may exist, and only a few sorts of first reaction were searched. On a layer those were up to three sorts at what is left of the surface, and one attack on the inhibitor.", "known_errors": "Such calculations failed our test of whether they predict a measured selectivity. A kinetic rule, which we fixed beforehand, turned their energies into a call of growth on one surface, on the other, or with no selectivity. It was right for 22 of 50 published cases (44%), where always saying “no selectivity” is right for 25. Of the 25 selective cases it got 6 and had 3 backwards, and it called 9 of the other 25 selective. Where all the functionals agreed it was right for 19 of 38. On 24 further cases it got 11, as does that same guess. This tests the slabs, the energies and that rule together, and says nothing of any one energy's accuracy. The simpler comparisons of rates that are given here weren't tested themselves, and neither they nor the methods' agreement should be read as a forecast of whether or where a film grows. Each surface is one small, ideal patch, which is taken to stay as it is. A rate is that of the most reactive site that was found, however scarce, so a face with few such sites can seem as reactive as one with many. Steps, grain boundaries, dirt, later reactions, the precursor's decomposition in the gas and the growth of nuclei are left out, so a ratio of first steps' rates isn't a film's selectivity. This method's transition states missed our check against measurements: r²SCAN+rVV10 put 18 of 19, mostly of small molecules on silicon and metals, lower against the gas than experiments do, and was off by 0.38 eV on average (76% of their mean size, or 3.7 decades in a rate at 250 °C), and rev-vdW-DF2 by 0.30 eV (59%). A second check judged r²SCAN+rVV10's mean errors by pass marks that we fixed beforehand. Its measurements are mostly of small molecules, and its desorptions mostly of weakly bound ones, near 200 K. The 55 free-energy barriers to desorption from metals were 22% off, mostly too high, which passes, but is no better than guessing one value for all (rev-vdW-DF2 was 30% off, mostly too low, and misses). Without Au and Ag r²SCAN+rVV10's error is 32%, which would miss. The 31 on bare oxides and graphite were 18% off, which passes (rev-vdW-DF2 was 29% off, and misses). The 20 prefactors of desorption were 1.5 decades off, mostly too high, which only just passes, but is no better than guessing one value for all. The 16 free-energy barriers to a first reaction on metals were 26% off, mostly too low, which misses (rev-vdW-DF2 was 26% off, mostly too low, and misses). The 14 free-energy barriers to a layer's decomposition on metals were 51% off, mostly too high, which misses, and is no better than guessing one value for all (rev-vdW-DF2 was 50% off, and misses). The worst was four times too high, in a perfect layer that left its fragments no free site, and 3 more layers gave no value. The 10 chances that a precursor reacts at a collision were 4.2 decades off, too high in 8, which misses, and is no better than guessing one value for all (rev-vdW-DF2 was 4.0 decades off, too high in 8, and misses). About half of those references are our estimates from the dose that saturates a face, whereas the calculation is for its best site. The 12 chances that H₂ or CH₄ reacts at a collision with a metal were 1.6 decades off, too high in 12, which passes (rev-vdW-DF2 was 1.0 decades off, too high in 10, and passes). The 43 full layers' densities were 27% off, which misses. On metals the outcome was right for 42 of 43 molecules that react on heating, and 18 of 27 that leave whole, which misses. Another 5 of its slowest cases hadn't ended. No rate was checked for a precursor of Mo, Ru or Hf, on a native oxide, or for any precursor on a layer. The Si₃N₄ slab isn't in its lowest form. The values here count from the slab as it was prepared, unless they say otherwise.", "definitions": "Energies are electronic ones, in eV, with no zero-point term. A binding energy, a top and a reaction energy count from the surface and the molecule apart, and are negative where they lie lower. A reaction's top is its highest saddle, or what stands in for one, and its products may lie higher still. Its barrier is that top above the whole molecule's bound state, as it's given. No barrier was searched between that state and the gas or a path's start, so the desorption barrier is taken as the binding's size. A reaction's values are those of the site where its path was followed, and its product may lie lower at another. A table of the fastest reaction's rates takes each method's own fastest at each temperature. But on a layer each reaction's way in from the gas was followed too, and gives the top where it's the harder step. A layer's loss counts from the intact layer, with any co-reactant apart. It's that of one of the better-held molecules, so a weaker one may go sooner, and the last ones later. A method that has no value for it is given r²SCAN+rVV10's in the fates. Those and the uptakes are a freshly dosed layer's, before any co-reactant. A star marks what is bound to the surface, and ·H a molecule or ligand that has taken up a hydrogen.", "rates": {"about": "Rates are by transition-state theory, from each named method's energies on r²SCAN+rVV10's structures, with a value for each temperature. The spread is the range of the methods' logarithms. rev-vdW-DF2 and optB88-vdW are close kin, so their agreement shows little. Gases are ideal, with their translation, rigid rotation, symmetry number and spin. Calculated vibrations are r²SCAN+rVV10's harmonic ones, of the whole molecule and of the surface's light atoms that it engages. A small imaginary one counts as real, and any under 50 cm⁻¹ is raised to that. Estimated vibrations come from a rule of ours, which turns a gas's rigid motions into soft vibrations and is fitted to calculated ones, so their prefactors are only typical ones. On 919 calculated states, most of them outside that fit, it misses the free energy's thermal part by 12% on average (about 13-fold in a rate at 280 °C), and by far more with bulky ligands, so it's shifted to match a like calculated state where there is one. For a bulky precursor that is bonded or reacting on an insulator's layer, that shift instead comes from fits of ours to how tightly its structure is held, made on about 4,000 calculated states. With each face left out in turn, they miss those states' thermal part by 5% on average (about threefold in a rate at 250 °C). They're less sure in the most crowded states, and at a top that is no saddle. On a conductor's layer the same fits are used, and are less sure, since they were made on insulators. They're corrected there by half of their mean miss on the clean face, for that precursor or else for others. Every site is taken to cover 0.2 nm², to match the calculated one, to ignore its neighbours and to trap each molecule that strikes it while it's empty. Desorption follows from that by detailed balance. “At once” marks a constant over kT/h, about 10¹³ s⁻¹, where this theory fails and no spread is given. A reaction's rate is how fast an unreacted site is converted for good, if that were its only reaction. A product can fall back until its by-product leaves, or until a further step uses it up, which is assumed to take a second. Only the time that a site spends unreacted is counted, so a rate can exceed that step's. A layer's group that leaves as a molecule counts as lost only once it's in the gas. An H atom that splits off an arriving molecule on a metal is assumed not to return. The rate includes the wait for a molecule, so it can't exceed the collisions, and methods that all reach that limit may still differ on the barrier. Tunnelling, other conformers and a weakly bound molecule's free gliding are left out, so the spread isn't the whole error. These are single steps on an ideal face, and not rates of growth.", "celsius": [150, 250, 350], "pressures_Pa": {"precursor": 10, "inhibitor": 100, "co-reactant": 100}}, "surfaces": {"Ru(0001)": {"is": "bare Ru(0001)", "work_function_eV": {"r²SCAN+rVV10": 5.15}}, "Si₃N₄": {"is": "amorphous Si₃N₄ with 4.3 NH₂ and 4.3 NH per nm²", "note": "This is one patch of 1.2 nm² of one glass, whose sites differ from each other and from other patches'. Its top has tetrahedra that share an edge, which may be unusually reactive.", "slab's_band_edges_from_the_vacuum_eV": {"r²SCAN+rVV10": {"highest_filled": -4.53, "lowest_empty": -0.76}, "HSE06-D3(BJ)": {"highest_filled": -5.15, "lowest_empty": -0.75}}}}, "precursor_on_the_clean_surfaces": {"Ru(0001)": {"doubts": ["Some of these results are doubtful; see the notes after them."], "whole_molecule": {"held_by": "3 bonds between its Ru and the face's Ru and 8 bonds between its C and the face's Ru", "shortest_distances_Å": {"its Ru to the face's Ru": 2.62, "its C to the face's Ru": 2.16}, "its_most_stretched_bond": "Ru–C, by 91%", "bader_charge_of_the_bound_molecule_e": -0.93, "binding_energy_eV": {"r²SCAN+rVV10": -3.71, "rev-vdW-DF2": -3.01, "optB88-vdW": -2.71, "spread": "1.00 eV (27%)"}, "vibrations": "calculated", "desorption": {"log10_prefactor_per_second_at_250_C": 19.7, "log10_rate_constant_per_second": {"r²SCAN+rVV10": [-27.1, -18.2, -12.1], "rev-vdW-DF2": [-18.8, -11.4, -6.5], "optB88-vdW": [-15.1, -8.5, -4.0], "spread": [12.0, 9.7, 8.1]}}}, "fastest_reaction_by_r²SCAN+rVV10_at_250_C": {"equation": "Ru(dmpd)₂ → C₁₄H₂₁Ru* + H*, by C–H scission", "doubts": ["Some of these results are doubtful; see the notes after them."], "sort": "scission of one of its C–H bonds", "lengths_at_its_top_Å": {"C–H, parting": 1.42}, "bader_charge_of_the_gas's_atoms_at_its_end_e": -1.31, "reaction_energy_eV": {"r²SCAN+rVV10": -4.45, "rev-vdW-DF2": -3.7, "optB88-vdW": -3.37, "spread": "1.08 eV (24%)"}, "vibrations": "calculated", "notes_on_the_results": {"doubts": ["On its path the molecule comes near its periodic image, so the values include that contact.", "Its reaction energy is that of a lower form of the product, to which no way was calculated."]}}, "notes_on_the_results": {"doubts": ["The bound molecule comes within 2.5 Å of its periodic image, so its energy includes that contact.", "The bound molecule has a bond far longer than in the gas (Ru–C, by 91%), so it's only loosely called whole. Its binding, and the barriers that count from it, are those of a molecule that has already opened or partly come apart."]}}, "Si₃N₄": {"cell": "1.16 nm², 105 atoms before the gas, 1×1 k-points and 510 eV", "whole_molecule": {"held_by": "no bond or hydrogen bond, going by distances", "shortest_distances_Å": {"its C to the face's H": 2.33}, "bader_charge_of_the_bound_molecule_e": 0.01, "binding_energy_eV": {"r²SCAN+rVV10": -0.9, "rev-vdW-DF2": -0.74, "optB88-vdW": -1.03, "HSE06-D3(BJ)": -1.01, "ωB97M-V": -1.03, "spread": "0.29 eV (32%)"}, "vibrations": "calculated", "desorption": {"log10_prefactor_per_second_at_250_C": 17.7, "log10_rate_constant_per_second": {"r²SCAN+rVV10": [8.4, 10.2, 11.4], "rev-vdW-DF2": [10.2, 11.7, 12.6], "optB88-vdW": [6.8, 8.9, 10.3], "HSE06-D3(BJ)": [7.0, 9.1, 10.4], "ωB97M-V": [6.9, 9.0, 10.3], "spread": [3.4, 2.8, 2.3]}}}, "fastest_reaction_by_r²SCAN+rVV10_at_250_C": {"equation": "N–H* + Ru(dmpd)₂ → N–Ru(dmpd)* + Hdmpd", "doubts": ["Its rate, and any one energy for its whole equation, let the by-product leave as the product takes its settled form, which has more bonds to the face. No barrier to that was searched for, so the rate is an upper limit."], "sort": "exchange of its dmpd with the face's N–H", "lengths_at_its_top_Å": {"N–H, parting": 1.34, "H–C, forming": 1.38, "Ru–N, forming": 2.14}, "reaction_energy_with_the_by_product_in_the_gas_eV": {"r²SCAN+rVV10": 0.68, "rev-vdW-DF2": 0.73, "optB88-vdW": 0.5, "HSE06-D3(BJ)": 0.46, "ωB97M-V": 0.59, "spread": "0.27 eV (40%)"}, "vibrations": "calculated", "log10_prefactor_per_second_at_250_C": 11.7}}}, "inhibitor_on_the_clean_surfaces": {"Ru(0001)": {"whole_molecule": {"held_by": "2 bonds between its S and the face's Ru", "shortest_distances_Å": {"its S to the face's Ru": 2.3}, "bader_charge_of_the_bound_molecule_e": -0.01, "binding_energy_eV": {"r²SCAN+rVV10": -2.08, "rev-vdW-DF2": -1.77, "optB88-vdW": -1.71, "spread": "0.37 eV (18%)"}, "vibrations": "calculated", "desorption": {"log10_prefactor_per_second_at_250_C": 18.3, "log10_rate_constant_per_second": {"r²SCAN+rVV10": [-5.8, -1.2, 1.9], "rev-vdW-DF2": [-2.1, 1.8, 4.5], "optB88-vdW": [-1.4, 2.4, 4.9], "spread": [4.4, 3.6, 3.0]}}}, "fastest_reaction_by_r²SCAN+rVV10_at_250_C": {"equation": "BuSH → SBu* + H*, by S–H scission", "sort": "scission of its S–H bond", "lengths_at_its_top_Å": {"S–H, parting": 1.4}, "bader_charge_of_the_gas's_atoms_at_its_end_e": -0.54, "vibrations": "calculated", "log10_prefactor_per_second_at_250_C": 12.3}, "other_reactions": [{"equation": "BuSH → C₄H₉S* + H*, by C–H scission", "doubts": ["Some of these results are doubtful; see the notes after them."], "notes_on_the_results": {"doubts": ["Its reaction energy is that of a lower form of the product, to which no way was calculated."]}}]}, "Si₃N₄": {"cell": "1.16 nm², 105 atoms before the gas, 1×1 k-points and 510 eV", "whole_molecule": {"held_by": "1 hydrogen bond between its H and the face's N and 1 hydrogen bond between its S and the face's H", "shortest_distances_Å": {"its H to the face's N": 2.03, "its S to the face's H": 2.5}, "bader_charge_of_the_bound_molecule_e": -0.04, "binding_energy_eV": {"r²SCAN+rVV10": -0.77, "rev-vdW-DF2": -0.71, "optB88-vdW": -0.87, "HSE06-D3(BJ)": -0.88, "ωB97M-V": -0.77, "spread": "0.17 eV (22%)"}, "vibrations": "calculated", "desorption": {"log10_prefactor_per_second_at_250_C": 17.4, "log10_rate_constant_per_second": {"r²SCAN+rVV10": [9.4, 10.9, 11.9], "rev-vdW-DF2": [10.1, 11.5, 12.4], "optB88-vdW": [8.2, 9.9, 11.1], "HSE06-D3(BJ)": [8.0, 9.8, 11.0], "ωB97M-V": [9.4, 10.9, 11.9], "spread": [2.1, 1.7, 1.4]}}}, "fastest_reaction_by_r²SCAN+rVV10_at_250_C": {"equation": "NH₂* + BuSH → SBu* + NH₃", "sort": "condensation of its S–H with the face's N–H group", "lengths_at_its_top_Å": {"S–H, parting": 2.42, "H–N, forming": 1.02, "Si–S, forming": 2.84}, "reaction_energy_with_the_by_product_in_the_gas_eV": {"r²SCAN+rVV10": -0.19, "rev-vdW-DF2": -0.22, "optB88-vdW": -0.29, "HSE06-D3(BJ)": -0.34, "ωB97M-V": -0.2, "spread": "0.15 eV (79%)"}, "the_same_with_the_product_settled_to_a_lower_form_which_the_rates_do_not_use_eV": {"r²SCAN+rVV10": -0.32, "rev-vdW-DF2": -0.33, "optB88-vdW": -0.42, "HSE06-D3(BJ)": -0.46, "ωB97M-V": -0.36, "spread": "0.14 eV (44%)"}, "desorption_barrier_of_the_by_product_eV": {"r²SCAN+rVV10": 0.54, "rev-vdW-DF2": 0.51, "optB88-vdW": 0.57, "HSE06-D3(BJ)": 0.56, "ωB97M-V": 0.55, "spread": "0.06 eV (11%)"}, "vibrations": "calculated", "log10_prefactor_per_second_at_250_C": 11.6}, "other_reactions": [{"equation": "BuSH → SBu* + H*, by S–H scission, opening one of the face's Si–N bonds", "notes_on_the_results": {"doubts": ["At 250 °C its product mostly falls back."]}}]}}, "inhibitor_layers": {"Ru(0001)": {"form": "a layer of C₄H₉S from BuSH, held by S–Ru bonds (BuSH → C₄H₉S* + ½ H₂)", "molecules_in_the_cell": 9, "molecules_per_nm2": 5.7, "height_Å": 7.7, "bonds_to_the_face": {"S–Ru": {"for_each_molecule": 2.8, "mean_Å": 2.37}}, "share_of_the_face_hidden_from_above": 0.99, "widest_opening_from_above_Å": 0.2, "widest_opening_with_one_missing_Å": 2.3, "energy_of_adding_the_first_eV": {"r²SCAN+rVV10": -2.93, "rev-vdW-DF2": -2.64, "optB88-vdW": -2.6, "spread": "0.33 eV (11%)"}, "loss_by_heat": {"equation": "C₄H₉S* → C₄H₉* + S*", "doubts": ["Some of these results are doubtful; see the notes after them."], "reaction_energy_eV": {"r²SCAN+rVV10": 0.16, "rev-vdW-DF2": 0.11, "optB88-vdW": 0.09, "spread": "0.07 eV (44%)"}, "vibrations": "calculated and estimated", "log10_rate_of_crossing_its_top_per_molecule_per_second": {"r²SCAN+rVV10": [4.7, 6.3, 7.4], "rev-vdW-DF2": [5.4, 6.8, 7.8], "optB88-vdW": [5.0, 6.5, 7.6], "spread": [0.7, 0.5, 0.4]}, "notes_on_the_results": {"doubts": ["By r²SCAN+rVV10 at 250 °C its product mostly falls back, so its rate of crossing is an upper limit on its decomposing by this path.", "In C₄H₉S* → C₄H₉* + S* nothing was followed to the gas. Its products were reached by no joined path, and may still lie far above their lowest places. So the molecule may decompose nearly as fast as it crosses that top.", "Its reaction energy is that of a lower form of the product, to which no way was calculated.", "The layer is crowded, in that its weakest molecule gains 1.0 eV less than a lone one in r²SCAN+rVV10. Any one molecule's loss can relieve that, so a fast loss may only thin the layer.", "Some states of C₄H₉S* → C₄H₈ + SH* were found at another of the layer's molecules than its first path, so the atoms that are listed for those may be a bystander's."]}}, "loss_by_H₂": {"equation": "C₄H₉S* + H₂ → BuSH + H*", "doubts": ["Some of these results are doubtful; see the notes after them."], "note": "In r²SCAN+rVV10 its top is crossed far faster than this, and the rate is set by the escape of what leaves.", "reaction_energy_with_the_by_product_adsorbed_eV": {"r²SCAN+rVV10": 0.46, "rev-vdW-DF2": 0.58, "optB88-vdW": 0.65, "spread": "0.19 eV (41%)"}, "reaction_energy_with_the_by_product_in_the_gas_eV": {"r²SCAN+rVV10": 1.57, "rev-vdW-DF2": 1.49, "optB88-vdW": 1.74, "spread": "0.25 eV (16%)"}, "vibrations": "calculated", "log10_rate_per_molecule_per_second": {"r²SCAN+rVV10": [-9.5, -5.2, -2.9], "rev-vdW-DF2": [-7.8, -4.5, -2.4], "optB88-vdW": [-10.8, -6.9, -4.3], "spread": [3.0, 2.4, 1.9]}, "notes_on_the_results": {"doubts": ["Another proposed path, which might be lower, came to nothing in DFT.", "A stretch of its way has no located saddle, and a higher one may lie there.", "Its saddle is very loose, or another motion's.", "This is of H₂'s binding. No bound state of the whole molecule was found.", "The layer is crowded, in that its weakest molecule gains 1.0 eV less than a lone one in r²SCAN+rVV10. Any one molecule's loss can relieve that, so a fast loss may only thin the layer."]}}}, "Si₃N₄": {"height_Å": 4.0, "bonds_to_the_face": {"S–Si": {"for_each_molecule": 1.0, "mean_Å": 2.16}}, "share_of_the_face_hidden_from_above": 0.75, "widest_opening_with_one_missing_Å": 5.9, "face's_protons_left_in_the_cell": {"N–H": 9}, "energy_of_adding_the_first_eV": {"r²SCAN+rVV10": -0.42, "rev-vdW-DF2": -0.42, "optB88-vdW": -0.54, "HSE06-D3(BJ)": -0.61, "ωB97M-V": -0.45, "spread": "0.19 eV (45%)"}, "notes_on_the_results": {"doubts": ["By r²SCAN+rVV10 this form wouldn't be taken up in 100 s at 100 Pa and then stay for a second, between 100 and 300 °C, so the layer may not form."]}}}, "precursor_on_a_full_layer": {"Ru(0001)": {"note": "These take the layer as given, though r²SCAN+rVV10 doesn't show it to stay at 150 or 250 or 350 °C.", "whole_molecule": {"held_by": "no bond or hydrogen bond, going by distances", "shortest_distances_Å": {"its H to an inhibitor's H": 2.2}, "height_of_its_Ru_above_the_undisturbed_layer's_highest_heavy_atom_Å": 3.6, "bader_charge_of_the_bound_molecule_e": 0.02, "binding_energy_eV": {"r²SCAN+rVV10": -0.55, "rev-vdW-DF2": -0.48, "optB88-vdW": -0.73, "spread": "0.25 eV (45%)"}, "vibrations": "estimated", "desorption": {"log10_rate_constant_per_second": {"r²SCAN+rVV10": ["at once", "at once", "at once"], "rev-vdW-DF2": ["at once", "at once", "at once"], "optB88-vdW": [11.6, "at once", "at once"]}}}}, "Si₃N₄": "It wasn't calculated, since this layer isn't shown to stay at any of these temperatures, by any of the methods."}, "precursor_on_a_layer_with_one_molecule_missing": {"Ru(0001)": {"note": "These take the layer as given, though r²SCAN+rVV10 doesn't show it to stay at 150 or 250 or 350 °C.", "whole_molecule": {"held_by": "no bond or hydrogen bond, going by distances", "shortest_distances_Å": {"its H to an inhibitor's H": 2.09}, "height_of_its_Ru_above_the_undisturbed_layer's_highest_heavy_atom_Å": 2.2, "bader_charge_of_the_bound_molecule_e": 0.01, "binding_energy_eV": {"r²SCAN+rVV10": -0.68, "rev-vdW-DF2": -0.58, "optB88-vdW": -0.87, "spread": "0.29 eV (43%)"}, "vibrations": "estimated", "desorption": {"log10_rate_constant_per_second": {"r²SCAN+rVV10": [12.2, "at once", "at once"], "rev-vdW-DF2": ["at once", "at once", "at once"], "optB88-vdW": [9.9, 11.6, 12.8]}}}, "fastest_reaction_by_r²SCAN+rVV10_at_250_C": {"equation": "Ru(dmpd)₂ → C₁₄H₂₁Ru* + H*, by C–H scission", "doubts": ["Some of these results are doubtful; see the notes after them."], "sort": "scission of one of its C–H bonds", "lengths_at_its_top_Å": {"C–H, parting": 1.77}, "reaction_energy_eV": {"r²SCAN+rVV10": 0.53, "rev-vdW-DF2": 0.68, "optB88-vdW": 0.4, "spread": "0.28 eV (53%)"}, "vibrations": "estimated", "log10_prefactor_per_second_at_250_C": 12.6, "notes_on_the_results": {"doubts": ["Its saddle wasn't followed down to the reactants and the products.", "Its product has a RuC₁₄H₂₁ with no bond to the face or the layer. Whether that would stay wasn't calculated."]}}}, "Si₃N₄": "It wasn't calculated, since this layer isn't shown to stay at any of these temperatures, by any of the methods."}, "comparison": {"about": "These are calculated steps on ideal slabs, and no forecast of whether or where a film grows, even where the methods agree. A rule that we built on such steps called 22 of 50 published cases of selective deposition rightly (44%), where always saying “no selectivity” gets 25. What follows comes from the same states as the rates above. The precursor's uptake is how often an empty site gains it for at least a second. Where the bound molecule stays that long, every collision is assumed to count, less any that a calculated saddle before that state turns back. Otherwise it's the collisions times the chance of its likeliest reaction that leaves its central atom there. It has a range where a product can fall back or carry that atom off, or where the whole molecule, if it ignored its neighbours, would fill most sites but leaves within a second, as the further step that uses that state up takes a second or no time. Where r²SCAN+rVV10 has a by-product leave within that second, its calculated exit is the further step, and gives no range. By our own criterion the inhibitor stays where a lone molecule takes the layer's form within 100 s at 100 Pa, and then can't return to the gas within a second. A form that loses an H to a metal, or an acidic one to a bare metallic nitride's N or a metal's adsorbed O (whose hop to the metal is assumed), stays instead unless it's over 0.2 eV uphill in free energy, with that H adsorbed or gone as H₂ at 0.1 Pa, and always where we lack the H's energy. The layer is then taken to be complete, unless heat removes one of its molecules, or takes one over the top of a scission on a metal (other than a β hydrogen's), within a second, which may only thin it, and the precursor then has no rate. Nor has it where a form that wouldn't last crosses such a top, or loses one of two fragments other than H, sooner than it returns to the gas. Otherwise, where no form stays the surface is taken to be clean, though a few molecules may still break there, and where only another form does, whose layer wasn't calculated, the precursor has no rate. A layer is full by our own cut-off on what a further molecule gains, and a missing molecule's site is as it was before the inhibitor came. Further bonds, cross-links and reactions of a molecule's leftover ligands are left out, and only a few sorts of loss were searched. A form that has given off a by-product is assumed not to return, though on a hydroxylated oxide it might, by taking a neighbouring OH's proton.", "the_inhibitor's_fate": {"Ru(0001)": {"r²SCAN+rVV10": ["thins or decomposes", "thins or decomposes", "thins or decomposes"], "rev-vdW-DF2": ["thins or decomposes", "thins or decomposes", "thins or decomposes"], "optB88-vdW": ["thins or decomposes", "thins or decomposes", "thins or decomposes"]}, "Si₃N₄": {"r²SCAN+rVV10": ["reacts too slowly to stay", "reacts too slowly to stay", "reacts too slowly to stay"], "rev-vdW-DF2": ["reacts too slowly to stay", "reacts too slowly to stay", "reacts too slowly to stay"], "optB88-vdW": ["reacts too slowly to stay", "reacts too slowly to stay", "reacts too slowly to stay"], "HSE06-D3(BJ)": ["reacts too slowly to stay", "reacts too slowly to stay", "reacts too slowly to stay"], "ωB97M-V": ["reacts too slowly to stay", "reacts too slowly to stay", "reacts too slowly to stay"]}}, "log10_of_the_precursor's_uptake_on_Ru(0001)_over_that_on_Si₃N₄": {"without the inhibitor": {"r²SCAN+rVV10": [9.5, 8.9, 8.4], "rev-vdW-DF2": [10.6, 9.7, 9.1], "optB88-vdW": [6.8, 6.7, 6.5], "spread": [3.8, 3.0, 2.6]}}, "at_250_C": {"the inhibitor": "By r²SCAN+rVV10, on Ru(0001) the inhibitor thins or decomposes, and on Si₃N₄ it reacts too slowly to stay. On Ru(0001) heat breaks up a better-held molecule of the layer in very roughly 10^-6 s (C₄H₉S* → C₄H₉* + S*, +0.2 eV), though its fragments may rejoin. What that leaves can differ from the calculated gap. On Si₃N₄ the inhibitor would react in about 10^4.7 s, so a longer dose or a slightly lower barrier would leave some of it.", "without the inhibitor": "By r²SCAN+rVV10, on Ru(0001) the precursor binds by 3.7 eV and stays, and is assumed to be taken up at every collision, which is an upper limit, as any barrier on its way in is left out. On Ru(0001) its bound state already has a bond far longer than in the gas, and so is partly reacted. On Si₃N₄ the precursor is taken up by reacting (N–H* + Ru(dmpd)₂ → N–Ru(dmpd)* + Hdmpd), at about 10^-5 s⁻¹. On Si₃N₄ part of that reaction's way has no calculated top, so the rate may be too high. Its calculated uptake is at least tenfold faster on Ru(0001) by all 3 methods."}}, "run_times": {"about": "Measured hours of all the calculations that this pair draws on, most of which other records share. A card is a GPU.", "programs": ["dft", "dft", "PET-MAD-S 1.6.0", "dft-python", "simple-dftd3 1.7"], "r²SCAN+rVV10": {"core_hours": 2118.13}, "rev-vdW-DF2": {"core_hours": 212.18}, "optB88-vdW": {"core_hours": 253.14}, "HSE06-D3(BJ)": {"core_hours": 13.4, "card_hours": 0.07}, "ωB97M-V": {"core_hours": 50.12, "card_hours": 0.13}, "searches, and other runs": {"core_hours": 905.79, "card_hours": 0.26}}}